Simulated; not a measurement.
{"formula": "La5YAl6", "space_group": "Immm", "property": "orbital make-up of the electronic states", "method": {"name": "r²SCAN, with Löwdin's projections of the states", "program": "our DFT code", "known_error": "In our tests on 61 crystals, our DFT code and VASP agreed within 0.05 eV on a centre and 1 point on a share nine times in ten, but another choice of orbitals often changes a share by 10 to 60% of itself, and typically moves a centre by 0.1 eV, or by 0.3 for an early metal's d and 0.7 for a metal's p."}, "notes": ["Our DFT code projects the states on free atoms' orbitals, made orthogonal by Löwdin's method, and our own script averages over energy, so counts and shares are approximate.", "A shell's centre is the mean energy of the middle 80% of its filled states, over all its element's atoms, and its marks are the means around their 10% and 90% points. Its count includes its share of the bonds, so a formally empty shell has one too.", "Energies are from the Fermi level, and states are counted down to −12 eV, or −17 for La 5d, Y 4d and Al 3p. A shell may have gaps between its marks, so its centre is a mean and needn't be a level. Weight in a distant band can pull a mark far out, and the centre too.", "Densities of states are of both spins, and are converged to about 5%, except beside narrow peaks and in dips. Those at the Fermi level are averaged over about 0.1 eV, so beside a steep edge they take in its tail.", "The rest of the states lies in shells that aren't named, such as most elements' outer s, or in no orbital, as between the atoms. Most metals' empty p shells aren't projected on, so their neighbours' counts and shares take in part of that weight.", "The d shells of La and Y are wide enough to take in part of the neighbours' states, so their weight in the filled states and at the Fermi level can be too high.", "The f shell of La is empty in the free atom, so its count is mixed in from other states, and its weight in the filled states and at the Fermi level depends much on the projection."], "values": {"filled_shells": {"La 5d": {"electrons_per_atom": 2.3, "centre_eV": -1.91, "lower_mark_eV": -4.9, "upper_mark_eV": -0.4}, "La 4f": {"electrons_per_atom": 0.2, "centre_eV": -1.03, "lower_mark_eV": -3.1, "upper_mark_eV": -0.2}, "Y 4d": {"electrons_per_atom": 2.1, "centre_eV": -1.95, "lower_mark_eV": -4.8, "upper_mark_eV": -0.4}, "Al 3p": {"electrons_per_atom": 1.9, "centre_eV": -1.63, "lower_mark_eV": -3.9, "upper_mark_eV": -0.5}}, "states_at_the_fermi_level_per_eV_per_atom": 0.31, "mean_states_per_eV_per_atom_in_ranges_from_the_fermi_level": {"−1.5 to 0 eV": 0.72, "−0.3 to 0 eV": 0.44, "0 to 0.3 eV": 0.3, "0 to 1.5 eV": 1.04}, "shares_at_the_fermi_level_percent": {"La 5d": 47, "Al 3p": 26, "La 4f": 8, "Y 4d": 8, "the rest": 11}, "states_at_the_fermi_level_per_eV_per_atom_of_its_element": {"La 5d": 0.35, "La 4f": 0.06, "Y 4d": 0.29, "Al 3p": 0.16}}, "structure": {"cell": {"a": 5.361, "b": 7.482, "c": 16.099}, "sites": [["La", "2a", 0, 0, 0], ["La", "4i", 0, 0, 0.3223], ["La", "4j", 0.5, 0, 0.1613], ["Y", "2d", 0.5, 0, 0.5], ["Al", "4h", 0, 0.22, 0.5], ["Al", "8l", 0, 0.2658, 0.1603]], "relaxed_in": "r²SCAN", "starting_structure": "a calculated one from the Alexandria database"}, "ground_state": {"method": "r²SCAN", "program": "our DFT code", "energy_above_hull_meV_per_atom": 78, "magnetic_order": "none"}, "notes_on_the_results": {"notes": ["Within 1.5 eV of the Fermi level the density of states, per eV and atom and averaged over about 0.1 eV, is highest (1.68) at +0.95 eV. Within 1.5 eV of the Fermi level it is lowest (0.29) at +0.10 eV."]}, "run_times": {"this_property": ["Our DFT code, r²SCAN single point with density of states (12 atoms, 7×7×7 k-mesh, 13×13×13 k-mesh for the density of states): 52 s on 16 vCPUs (AMD EPYC)."]}}